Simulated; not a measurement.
{"material": "amorphous Si₀.₆Sc₀.₄O₁.₈ on 4H-SiC", "family": "amorphous insulators on GaN and silicon carbide", "design": {"channel": "4H-SiC", "host": "Si", "guest": "Sc", "share": 0.4, "nitrogen": 0}, "what": "one cell of amorphous Si₀.₆Sc₀.₄O₁.₈", "formula": "Sc16O72Si24", "method": "Quenched from the melt with the learned potential PET-MAD, which also gave the vibrations, and relaxed with its cell in r²SCAN (our DFT code). The gap with vibrations is from one snapshot, so its difference from the gap at rest is noisy. A gap is at Γ. It passes over one filled level for every 20 anions, and up to as many empty ones that are spread over fewer than ten atoms. The optical permittivity is from r²SCAN in VASP.", "check_against_measurements": {"summary": "Barriers for holes were compared with 18 photoemission values from three groups, mostly of simple oxides on GaN. A change of insulator within one group's values was 0.63 eV off, against 1.03 eV for predicting no change, but among the metal oxides alone it was hardly better than predicting no change. Barriers for electrons failed the same check (1.6 eV off, no better than no change), and oxynitrides, the interface's own dipole and the other properties are unchecked.", "properties": {"barrier for holes": {"bar": "missed, with an error in a change of 0.63 eV, where 0.5 was allowed and predicting no change gives 1.03", "least_change_taken_as_resolved": "0.65 eV"}}, "failed": {"barrier for electrons": "an error in a change of 1.63 eV, against a bar of 0.50 and 1.60 for predicting no change"}}, "caveats": ["The hybrid's gaps of these glasses can miss those of real films by about 2 eV either way. Silica's is 9.9 eV against a measured 8.9 (Afanas'ev and Stesmans, 2000), and MgO's barriers on GaN are 2.3 eV for holes and 0.1 for electrons, against a measured 1.2 and 2.8 (Supardan and colleagues, 2019)."], "caution": "Some of these results are doubtful; see the notes after them.", "quench_ps": 14.1, "partly_crystallised": false, "density_g_cm3": 2.664, "optical_permittivity_zz": 2.691, "gap_ev": {"r2scan": 5.076, "hse06": 6.209, "dielectric_dependent_pbe0": 8.236, "dielectric_dependent_pbe0_with_vibrations": 7.659}, "cations": {"Sc": {"anions_around": 5.75, "median_bond_angstrom": 2.143}, "Si": {"anions_around": 4.0, "median_bond_angstrom": 1.62}}, "largest_force_left_ev_angstrom": 0.024, "structure_from_learned_potential": {"lattice_angstrom": [[11.708, 0.0, 0.0], [0.0, 11.708, 0.0], [0.0, 0.0, 11.708]], "sites_fractional": [["Sc", 0.2928, 0.9691, 0.4029], ["O", 0.7217, 0.3795, 0.5329], ["Si", 0.4719, 0.3231, 0.1268], ["O", 0.4452, 0.4565, 0.0835], ["Si", 0.5292, 0.5661, 0.104], ["Sc", 0.682, 0.8484, 0.7665], ["Sc", 0.8838, 0.9765, 0.2363], ["O", 0.8858, 0.3431, 0.7164], ["O", 0.5341, 0.5933, 0.2418], ["O", 0.9053, 0.6222, 0.1063], ["O", 0.4591, 0.3539, 0.4974], ["Si", 0.9751, 0.1884, 0.1473], ["Si", 0.6841, 0.0805, 0.8564], ["O", 0.6202, 0.5493, 0.4418], ["O", 0.0356, 0.4348, 0.8373], ["O", 0.2354, 0.846, 0.3111], ["O", 0.1898, 0.8784, 0.7671], ["Si", 0.0134, 0.3954, 0.7049], ["O", 0.8932, 0.2851, 0.0934], ["Sc", 0.1356, 0.2077, 0.3319], ["O", 0.9376, 0.0696, 0.0893], ["O", 0.3263, 0.2429, 0.6449], ["Sc", 0.9976, 0.9318, 0.0044], ["Si", 0.5047, 0.8483, 0.5088], ["O", 0.1298, 0.6381, 0.7845], ["O", 0.613, 0.9161, 0.0695], ["O", 0.5522, 0.2151, 0.6461], ["O", 0.1641, 0.0966, 0.7144], ["O", 0.5041, 0.6216, 0.8271], ["O", 0.8289, 0.1645, 0.5533], ["Si", 0.733, 0.8747, 0.0114], ["Si", 0.4488, 0.3076, 0.6284], ["O", 0.0126, 0.8871, 0.2766], ["O", 0.9534, 0.148, 0.2862], ["O", 0.8126, 0.803, 0.4764], ["Si", 0.856, 0.7251, 0.5796], ["Sc", 0.7483, 0.2484, 0.6597], ["O", 0.8077, 0.4366, 0.9555], ["Si", 0.1307, 0.8374, 0.2233], ["O", 0.0533, 0.4912, 0.2113], ["O", 0.7224, 0.7627, 0.9297], ["O", 0.9961, 0.7166, 0.5839], ["Si", 0.193, 0.209, 0.6232], ["Sc", 0.8596, 0.2397, 0.4101], ["O", 0.4876, 0.6812, 0.0416], ["O", 0.6595, 0.5428, 0.0667], ["Sc", 0.3592, 0.4193, 0.3703], ["Si", 0.3354, 0.6529, 0.5211], ["Si", 0.5088, 0.9568, 0.9829], ["Si", 0.4968, 0.5443, 0.7128], ["O", 0.9923, 0.3482, 0.3814], ["Sc", 0.2609, 0.1047, 0.1061], ["O", 0.0767, 0.8006, 0.9433], ["O", 0.7437, 0.9237, 0.305], ["Si", 0.0392, 0.6007, 0.1261], ["Si", 0.6551, 0.5789, 0.3074], ["Sc", 0.8921, 0.3048, 0.9009], ["O", 0.3446, 0.575, 0.4105], ["Si", 0.7228, 0.8083, 0.3708], ["O", 0.0708, 0.5651, 0.4181], ["O", 0.7562, 0.9706, 0.9071], ["O", 0.3845, 0.781, 0.4983], ["O", 0.3818, 0.9718, 0.0298], ["O", 0.1569, 0.9205, 0.111], ["O", 0.7164, 0.2309, 0.3311], ["O", 0.0984, 0.5609, 0.0063], ["O", 0.6021, 0.296, 0.0905], ["O", 0.4744, 0.3417, 0.2693], ["O", 0.8103, 0.5953, 0.5595], ["O", 0.11, 0.3068, 0.6655], ["O", 0.4145, 0.6053, 0.6238], ["O", 0.0233, 0.2046, 0.8667], ["O", 0.3221, 0.7395, 0.909], ["O", 0.3708, 0.0056, 0.7191], ["Si", 0.0742, 0.451, 0.3399], ["O", 0.8221, 0.7859, 0.6984], ["O", 0.7501, 0.1993, 0.8441], ["Si", 0.699, 0.5155, 0.553], ["Si", 0.4539, 0.7191, 0.9136], ["O", 0.1101, 0.7067, 0.1805], ["O", 0.7364, 0.6891, 0.2986], ["O", 0.2564, 0.0939, 0.2849], ["O", 0.2193, 0.9517, 0.5512], ["O", 0.9938, 0.9808, 0.8338], ["O", 0.6644, 0.0267, 0.7284], ["O", 0.9316, 0.6376, 0.861], ["O", 0.8459, 0.8741, 0.0878], ["O", 0.5638, 0.8546, 0.6344], ["O", 0.5923, 0.7986, 0.417], ["O", 0.1733, 0.0524, 0.9422], ["Sc", 0.8047, 0.6079, 0.976], ["Si", 0.0791, 0.6074, 0.5493], ["O", 0.5595, 0.0723, 0.9193], ["O", 0.1975, 0.3781, 0.3425], ["O", 0.1712, 0.1738, 0.4945], ["O", 0.1122, 0.2091, 0.1495], ["Sc", 0.6154, 0.3433, 0.3778], ["O", 0.5159, 0.848, 0.8855], ["Sc", 0.5113, 0.0413, 0.6434], ["Sc", 0.7405, 0.3857, 0.109], ["Si", 0.2438, 0.9696, 0.6823], ["Sc", 0.0387, 0.7802, 0.7807], ["O", 0.7125, 0.4565, 0.274], ["O", 0.2057, 0.6567, 0.5669], ["O", 0.0287, 0.5008, 0.6198], ["O", 0.3739, 0.2315, 0.0962], ["Sc", 0.2347, 0.8731, 0.9473], ["O", 0.4643, 0.9806, 0.4833], ["O", 0.4585, 0.4107, 0.7226], ["Si", 0.0831, 0.0868, 0.8418], ["Si", 0.054, 0.5704, 0.876], ["O", 0.6286, 0.5412, 0.6685]]}, "structure_after_r2scan": {"lattice_angstrom": [[11.442, -0.327, -0.133], [-0.327, 11.751, 0.05], [-0.133, 0.05, 11.809]], "sites_fractional": [["Sc", 0.301, 0.9646, 0.404], ["O", 0.7108, 0.3844, 0.5443], ["Si", 0.485, 0.3087, 0.1326], ["O", 0.4473, 0.4352, 0.081], ["Si", 0.5269, 0.5519, 0.1023], ["Sc", 0.6878, 0.8502, 0.7664], ["Sc", 0.889, 0.9718, 0.2315], ["O", 0.8854, 0.3465, 0.7249], ["O", 0.5237, 0.5713, 0.2426], ["O", 0.9017, 0.5858, 0.1115], ["O", 0.4606, 0.3628, 0.4889], ["Si", 0.9813, 0.1874, 0.1471], ["Si", 0.6888, 0.0769, 0.865], ["O", 0.6113, 0.5505, 0.4429], ["O", 0.0443, 0.4427, 0.8392], ["O", 0.2422, 0.845, 0.3053], ["O", 0.1837, 0.8858, 0.7617], ["Si", 0.0163, 0.4008, 0.709], ["O", 0.9069, 0.289, 0.0955], ["Sc", 0.1481, 0.2098, 0.3307], ["O", 0.9341, 0.0712, 0.0856], ["O", 0.3134, 0.2367, 0.611], ["Sc", 0.997, 0.9404, 0.9968], ["Si", 0.5087, 0.8544, 0.5108], ["O", 0.1257, 0.6523, 0.7821], ["O", 0.6137, 0.9001, 0.0706], ["O", 0.543, 0.2206, 0.6421], ["O", 0.1582, 0.1033, 0.7126], ["O", 0.4844, 0.6142, 0.8252], ["O", 0.8261, 0.1689, 0.5663], ["Si", 0.7333, 0.8641, 0.0114], ["Si", 0.4395, 0.3093, 0.6141], ["O", 0.0165, 0.888, 0.2848], ["O", 0.9623, 0.1406, 0.2824], ["O", 0.8107, 0.809, 0.4743], ["Si", 0.8555, 0.7308, 0.5755], ["Sc", 0.7448, 0.2523, 0.6653], ["O", 0.8028, 0.4323, 0.9558], ["Si", 0.1286, 0.8407, 0.2233], ["O", 0.0839, 0.4939, 0.2095], ["O", 0.722, 0.7568, 0.9245], ["O", 0.9972, 0.7194, 0.5746], ["Si", 0.1723, 0.2127, 0.6138], ["Sc", 0.8848, 0.2198, 0.4197], ["O", 0.4813, 0.6629, 0.0388], ["O", 0.6626, 0.5426, 0.0758], ["Sc", 0.3831, 0.4437, 0.3549], ["Si", 0.3327, 0.66, 0.5163], ["Si", 0.5088, 0.9442, 0.9846], ["Si", 0.4855, 0.5434, 0.7086], ["O", 0.9966, 0.3476, 0.3655], ["Sc", 0.2607, 0.0945, 0.1112], ["O", 0.0658, 0.8077, 0.9381], ["O", 0.7429, 0.9259, 0.3007], ["Si", 0.0426, 0.5951, 0.1259], ["Si", 0.6513, 0.5742, 0.3107], ["Sc", 0.8973, 0.3086, 0.9072], ["O", 0.339, 0.5899, 0.4034], ["Si", 0.7178, 0.8112, 0.3682], ["O", 0.0693, 0.5619, 0.4168], ["O", 0.7591, 0.9657, 0.912], ["O", 0.3785, 0.7933, 0.5007], ["O", 0.3804, 0.9588, 0.0295], ["O", 0.1532, 0.9261, 0.1117], ["O", 0.7365, 0.2295, 0.3435], ["O", 0.1018, 0.5726, 0.005], ["O", 0.6205, 0.295, 0.104], ["O", 0.4816, 0.3288, 0.2719], ["O", 0.8041, 0.6012, 0.5597], ["O", 0.1143, 0.3171, 0.6709], ["O", 0.4172, 0.611, 0.6136], ["O", 0.0274, 0.2101, 0.8677], ["O", 0.3099, 0.7338, 0.9164], ["O", 0.3716, 0.0161, 0.7263], ["Si", 0.0888, 0.4515, 0.3386], ["O", 0.8314, 0.7909, 0.6956], ["O", 0.7544, 0.1988, 0.8531], ["Si", 0.6882, 0.5178, 0.5573], ["Si", 0.4428, 0.7087, 0.9144], ["O", 0.0968, 0.714, 0.1761], ["O", 0.7253, 0.6935, 0.2963], ["O", 0.2617, 0.0932, 0.2956], ["O", 0.223, 0.9747, 0.5491], ["O", 0.9844, 0.987, 0.8275], ["O", 0.6654, 0.029, 0.7361], ["O", 0.9272, 0.6335, 0.8603], ["O", 0.8499, 0.8634, 0.088], ["O", 0.5684, 0.8547, 0.636], ["O", 0.5864, 0.8016, 0.4168], ["O", 0.1684, 0.0517, 0.9402], ["Sc", 0.8018, 0.601, 0.9735], ["Si", 0.0746, 0.6087, 0.5455], ["O", 0.5641, 0.0631, 0.9281], ["O", 0.2139, 0.383, 0.3507], ["O", 0.1121, 0.1797, 0.4952], ["O", 0.1234, 0.2059, 0.1505], ["Sc", 0.6277, 0.332, 0.382], ["O", 0.5111, 0.8388, 0.8863], ["Sc", 0.5131, 0.0466, 0.6465], ["Sc", 0.7616, 0.3951, 0.1207], ["Si", 0.2407, 0.9825, 0.682], ["Sc", 0.0263, 0.7846, 0.7755], ["O", 0.7171, 0.4594, 0.2844], ["O", 0.205, 0.659, 0.5683], ["O", 0.0224, 0.5038, 0.62], ["O", 0.3889, 0.2098, 0.0976], ["Sc", 0.2324, 0.8722, 0.9419], ["O", 0.4764, 0.9871, 0.4857], ["O", 0.4391, 0.4095, 0.7103], ["Si", 0.0801, 0.0936, 0.8388], ["Si", 0.0558, 0.5789, 0.8752], ["O", 0.6223, 0.5455, 0.6728]]}, "notes_on_the_results": {"known_limit": "Against 12 measured cases on GaN and SiC, ten of this method's conduction edges were within about 0.8 eV, as often high as low. MgO's was about 3 eV too low, and that of an oxide of Al and Ti 1.5 eV too high. So a change in the barrier for electrons between insulators was no better than predicting none. "}, "run_times": ["r²SCAN and HSE06 on the channel's crystal in our DFT code (8 atoms): 8 s on 16 vCPUs (Intel Xeon).", "melt, quench and vibrations of the glass with PET-MAD, 6 runs (112 atoms): 978 to 3,005 s each on 4 vCPUs (AMD EPYC, Intel Xeon).", "r²SCAN relaxation of the glass in our DFT code, 6 runs (112 atoms): 117 to 459 s each on 16 vCPUs (AMD EPYC).", "levels of the glass in our DFT code, once with HSE06 and twice with dielectric-dependent PBE0, 6 runs (112 atoms): 226 to 379 s each on 16 vCPUs (AMD EPYC, Intel Xeon).", "melt and quench of the insulator on the channel with PET-MAD, 10 runs (278 atoms): 694 to 3,382 s each on 16 vCPUs (AMD EPYC, Intel Xeon).", "r²SCAN relaxation of the stack in our DFT code, 10 runs (374 atoms): 132 to 309 s each on 16 vCPUs (AMD EPYC, Intel Xeon)."]}